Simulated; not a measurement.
{"formula": "SrMg9Ag2", "space_group": "I4_1/amd", "property": "orbital make-up of the electronic states", "method": {"name": "r²SCAN, with Löwdin's projections of the states", "program": "our DFT code", "known_error": "In our tests on 61 crystals, our DFT code and VASP agreed within 0.05 eV on a centre and 1 point on a share nine times in ten, but another choice of orbitals often changes a share by 10 to 60% of itself, and typically moves a centre by 0.1 eV, or by 0.3 for an early metal's d and 0.7 for a metal's p."}, "notes": ["Our DFT code projects the states on free atoms' orbitals, made orthogonal by Löwdin's method, and our own script averages over energy, so counts and shares are approximate.", "A shell's centre is the mean energy of the middle 80% of its filled states, over all its element's atoms, and its marks are the means around their 10% and 90% points. Its count includes its share of the bonds, so a formally empty shell has one too.", "Energies are from the Fermi level, and states are counted down to −12 eV. A shell may have gaps between its marks, so its centre is a mean and needn't be a level. Weight in a distant band can pull a mark far out, and the centre too.", "Densities of states are of both spins, and are converged to about 5%, except beside narrow peaks and in dips. Those at the Fermi level are averaged over about 0.1 eV, so beside a steep edge they take in its tail.", "The empty d shell of Sr is projected on for the shares, and not for the counts.", "The d shell of Sr is wide enough to take in part of the neighbours' states, so its weight at the Fermi level can be too high."], "caution": "Some of these results are doubtful; see the notes after them.", "values": {"filled_shells": {"Ag 4d": {"electrons_per_atom": 9.9, "centre_eV": -5.21, "lower_mark_eV": -5.5, "upper_mark_eV": -4.8}}, "states_at_the_fermi_level_per_eV_per_atom": 0.5, "mean_states_per_eV_per_atom_in_ranges_from_the_fermi_level": {"−1.5 to 0 eV": 0.43, "−0.3 to 0 eV": 0.53, "0 to 0.3 eV": 0.35, "0 to 1.5 eV": 0.34}, "shares_at_the_fermi_level_percent": {"Sr 4d": 23, "Ag 4d": 1, "the rest": 76}, "states_at_the_fermi_level_per_eV_per_atom_of_its_element": {"Sr 4d": 1.37, "Ag 4d": 0.027}}, "structure": {"origin_choice": 2, "cell": {"a": 12.055, "c": 7.737}, "sites": [["Sr", "4a", 0, 0.75, 0.125], ["Mg", "4b", 0, 0.25, 0.375], ["Mg", "32i", 0.1234, 0.0492, 0.1903], ["Ag", "8d", 0, 0, 0.5]], "relaxed_in": "r²SCAN", "starting_structure": "a calculated one from the Alexandria database"}, "ground_state": {"method": "r²SCAN", "program": "our DFT code", "energy_above_hull_meV_per_atom": 0, "magnetic_order": "none"}, "notes_on_the_results": {"notes": ["Within 1.5 eV of the Fermi level the density of states, per eV and atom and averaged over about 0.1 eV, is highest (0.55) at −0.30 eV. It stays above half of that from −2.88 to +0.62 eV, which reaches beyond those 1.5 eV. Within 1.5 eV of the Fermi level it is lowest (0.27) at +0.65 eV.", "The rest of the states lies in shells that aren't named, such as most elements' outer s, or in no orbital, as between the atoms. At the Fermi level it is so large that the named shells are a poor description. Most metals' empty p shells aren't projected on, so their neighbours' counts and shares take in part of that weight."]}, "run_times": {"this_property": ["Our DFT code, r²SCAN single point with density of states, 2 runs (24 atoms, 6×6×6 k-mesh, 10×10×10 k-mesh for the density of states): 78 to 80 s each on 16 vCPUs (Intel Xeon).", "Of these, the runs added for the analysis of the shells (methods run: r²SCAN) used 21 vCPU-minutes.", "Of these, the runs added for the analysis of the Fermi level (methods run: r²SCAN) used 21 vCPU-minutes.", "A calculation may also rest on runs that weren't added for it."]}}